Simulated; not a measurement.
{"title": "Br• breaking the Si–Si chain bond of (*Si)(*SiF)₂SiF, on Si(110), with one F on each top Si atom", "sort": "a radical's attack on a chain bond", "process": "chemical etching, by neutral molecules or atoms in a vacuum, with no ions, light or solvent", "equation": "(*Si)(*SiF)₂SiF + Br(g) → Si49–Br85–Si58, with the radical bridging the two atoms whose bond has parted", "notation": "A star marks an atom that is bound to the rest of the solid, a dot a dangling bond, and (g) one molecule or atom in the gas.", "surface": "Si(110), with one F on each top Si atom. It was made from the H-ended face, with F in place of each H.", "molecules": ["Br, bromine atom"], "series": [{"series": "A radical breaks one of a surface atom's bonds (the surface: Si(110), with one F on each top Si atom; the site: 1; the bond: to *SiF (a chain bond); the atom's end groups: F; the atom's bonds to the solid: 3; the atom that the radical attacks: the reacting one)", "what_changes": "the etchant", "here": "Br"}, {"series": "A radical breaks one of a surface atom's bonds (the etchant: Br; the atom's end groups: F; the atom's bonds to the solid: 3; the atom that the radical attacks: the reacting one; the kind of bond: one to the solid)", "what_changes": "the surface and its site", "here": "Si(110), with one F on each top Si atom; site 1; (*Si)(*SiF)₂SiF; bond to *SiF (a chain bond)"}, {"series": "A radical breaks one of a surface atom's bonds (the etchant: Br; the surface: Si(110), with one F on each top Si atom; the site: 1; the atom's end groups at first: F; the atom that the radical attacks: the reacting one; the kind of bond: one to the solid; the earlier steps' gas: F₂)", "what_changes": "the number of earlier steps on that atom", "here": "0, (*Si)(*SiF)₂SiF, bond to *SiF (a chain bond)"}], "method": {"slab": "The slab was cut from the bulk crystal, with 5 atomic layers and an H-capped back. The lowest layer and its H are held. For this record DFT relaxed all but the 24 held atoms of the slab's 84 (Si₆₀H₁₂F₁₂), in a periodic cell of 11.53 by 10.87 Å at 90° (1.25 nm²) that is 25 Å high.", "dft": "Plane-wave PAW DFT, with a cutoff of 570 eV (around which the plane waves fade out), a 2×2 mesh of k-points shifted from Γ by 0.5 and 0.5 of a step, Gaussian smearing of 0.01 eV and a dipole correction. Each gas is one molecule in a box, at the same cutoff. Structures were converged on r²SCAN+rVV10's own forces, to 0.03 eV/Å unless a doubt says otherwise, by our optimiser, in which a learned potential only chooses the next point. Each energy is then a single point with a search for lower electronic states, magnetic ones included. The values in HSE06-D3(BJ), rev-vdW-DF2 and RPBE are such single points on r²SCAN+rVV10's structures, and not those methods' own minima or saddles. RPBE has no dispersion term, so can put a state that dispersion binds, as it does a large adsorbed molecule, far too high.", "search": "Paths were searched with the potential PET-MAD (PET-MAD-S 1.6, learned from r²SCAN without spin), with D3(BJ) added. From 2 choices of reacting atoms it relaxed 96 poses with the bonds half made, tried to climb from 2 of them to saddles, and drove the bonds from 10 other starts, and found 8 paths, repeats included. 2 of the lowest paths were then tried in DFT. A path, or another reaction altogether, may exist. Beside those counts, a second search from 22 new starts, with another learned potential, offered DFT no further path. Paths that begin after some other reaction were refused. That was so for 2 of the first search's tries, so another reaction may come first. Products with no other broken bond were also sought from every side of the bond. In a further try DFT led the etchant to the bond along 5 open lines, which PET-MAD had helped to choose. On a line, one of the etchant's atoms was held near points 0.2 Å apart while the rest relaxed roughly, and was then let go. Saddles were sought freely from the humps of any line that ended as asked. Of 5 starts, 3 gave the step's new bonds with no other change, and 2 took the etchant to another atom or bond. That gave no whole path that could be used.", "warnings": "The optimiser's points go through the program's interface for dynamics, which can warn of a trajectory's energy whenever the search jumps to an unrelated structure. A real change of electronic state at a given structure shows against its single point, and is then listed as a doubt."}, "known_errors": ["For five abstractions of H from silanes and germane by H or Br atoms in the gas, whose measured activation energies are 0.03 to 0.22 eV, r²SCAN+rVV10 and HSE06-D3(BJ) gave no barrier, and CCSD(T) on r²SCAN+rVV10's paths was 67% too low, so all missed our mark. The highest step of one atom's removal didn't predict the measured activation energies of eight whole etches of Si and SiO₂, and missed our mark. Three of those, all by halogens or their atoms, had a stage for which no path to a stable product was found, and the other five were off by 0.8 eV on average (about 80%).", "In a random 44 steps with a whole barrier, a harder search from another seed moved that by a mean 0.04 eV (3%), and lowered no highest saddle by over 0.05 eV, but in two it found only a barrier 0.3 or 0.5 eV (5 or 48%) higher. Of eight with a partial or stray path, it lowered one by 1.05 eV (75% of those barriers' mean). Of 11 with no barrier, it gave a saddle in one. ", "Energies are electronic ones, extrapolated to no smearing, with no zero-point, thermal or entropy terms and no spin–orbit coupling. They hold for this slab and coverage, and the slab's size wasn't varied for this case.", "So the lack of a path doesn't show that this step is hard."], "doubts": ["Semilocal DFT spreads an unpaired electron too widely, which usually lowers a radical's barriers, and can remove them.", "Spin–orbit coupling is left out. It lowers a free halogen atom more than a bound one, so energies from the gas are too low, slightly for Cl and most for I.", "Some of these results are doubtful; see the notes after them."], "reacting_bonds": {"mechanism_searched": "The radical binds to the reacting Si atom, and the bond parts. An attack on the bond's other atom is another step.", "where_the_product's_search_began": "directly", "bonds_to_form": ["Si49–Br85"], "bonds_to_break": ["Si49–Si58"]}, "outcome": "No path for this step was found, so the barrier is unknown. The search ended thus: “A fragment took another site first.” The product is the lowest that a separate search with the potential found, relaxed by DFT.", "values": [{"quantity": "barrier", "definition": "No path was found.", "eV": null}, {"quantity": "reaction energy", "definition": "The energy of the surface after the step less that of the reactants apart. It's negative where the step releases energy.", "eV": null, "withheld_because": ["The surface after the step isn't the equation's product, since Si49–Si58 formed again as it relaxed."]}], "states": {"about": "All of these are r²SCAN+rVV10's, unless a key names another method. An atom's number is its place in the cell, and a bonded neighbour is any atom within about 1.3 times the sum of the covalent radii, which at a saddle can be a mere contact. Bader's charges are left out where their basins were doubtful, and on a slab with covalent bonds between like atoms, where their signs can mislead. Löwdin's are on another scale, and are too positive by the electrons that their orbitals miss, as their mean shows. Atoms' moments are Hirshfeld's. A slab's gap and edges are those of the whole thin slab at its k-points, surface states and underside included, so they aren't the material's own. Those points omit Γ, so they can overstate even the slab's gap, and serve only to compare states. The dipole is the whole cell's, and is positive where its positive end is on top.", "in_order": [{"state": "the surface before the step", "is": "a minimum", "lengths_Å": {"Si49–Si58": 2.35}, "bonded_neighbours_Å": {"Si49": "F73 1.60, Si56 2.35, Si58 2.35, Si46 2.36", "Si58": "F82 1.60, Si51 2.35, Si49 2.35, Si40 2.36"}, "loewdin_charges_e": {"Si49": 0.64, "Si58": 0.64, "mean of all atoms": 0.05}, "gap_eV": {"r²SCAN+rVV10": 1.99, "HSE06-D3(BJ)": 2.42}, "band_edges_from_the_vacuum_eV": {"r²SCAN+rVV10": {"highest_filled": -6.98, "lowest_empty": -5.0}, "HSE06-D3(BJ)": {"highest_filled": -7.35, "lowest_empty": -4.93}}, "dipole_e_Å": -1.2}, {"state": "the arriving gas", "is": "an atom of Br", "bonded_neighbours_Å": {"Br85": "none"}, "loewdin_charges_e": {"Br85": 0.01, "mean of all atoms": 0.01}, "moments_muB": {"molecule": 1.0, "Br85": 1.0}}, {"state": "the surface after the step", "is": "a minimum", "lengths_Å": {"Si49–Br85": 2.49, "Si49–Si58": 2.6}, "bonded_neighbours_Å": {"Si49": "F73 1.62, Si56 2.35, Si46 2.41, Si58 2.60, Br85 2.49", "Si58": "F82 1.62, Si51 2.35, Si40 2.41, Si49 2.60, Br85 2.50", "Br85": "Si49 2.49, Si58 2.50"}, "loewdin_charges_e": {"Si49": 0.68, "Si58": 0.68, "Br85": -0.04, "mean of all atoms": 0.05}, "moments_muB": {"cell": 1.0, "Br85": 0.22, "Si58": 0.18, "Si49": 0.17}, "gap_eV": {"r²SCAN+rVV10": 0.62, "HSE06-D3(BJ)": 0.99}, "band_edges_from_the_vacuum_eV": {"r²SCAN+rVV10": {"highest_filled": -6.5, "lowest_empty": -5.88}, "HSE06-D3(BJ)": {"highest_filled": -6.82, "lowest_empty": -5.83}}, "dipole_e_Å": -1.07, "other_bonds_since_the_reactants": "Si58–Br85 formed"}]}, "structures": {"about": "Positions in Å of the reacting groups and the atoms that hold them, with the vacuum along +z. The minima and saddles are r²SCAN+rVV10's. The slab is periodic in its plane, so two bonded atoms may be printed a cell apart.", "the surface before the step": "Si40 7.69 6.79 12.97; Si46 5.77 2.72 12.96; Si49 5.76 4.08 14.89; Si51 9.61 4.08 14.90; Si56 3.84 5.43 14.90; Si58 7.69 5.43 14.89; F73 5.77 3.13 16.18; F82 7.69 6.38 16.18", "the surface after the step": "Si40 7.64 6.75 12.95; Si46 5.81 2.76 12.96; Si49 5.67 4.01 15.01; Si51 9.61 4.04 14.90; Si56 3.84 5.48 14.90; Si58 7.78 5.50 15.00; F73 5.24 2.66 15.80; F82 8.20 6.84 15.81; Br85 6.73 4.74 17.14"}, "notes_on_the_results": {"doubts": ["One of the potential's lowest adsorbed complexes reacted as DFT relaxed it, by this step or another, so there may be a way with no barrier."]}, "run_times": ["r²SCAN+rVV10 relaxation, with the learned potential PET-MAD choosing the steps, 7 runs (84 to 85 atoms): 39 to 1,659 s each on 16 vCPUs (AMD EPYC, Intel Xeon).", "r²SCAN+rVV10 single point, with a search for lower electronic states, 9 runs (84 to 85 atoms): 137 to 435 s each on 16 vCPUs (AMD EPYC, Intel Xeon).", "search for the step's paths with the learned potential PET-MAD and D3(BJ), 2 runs (85 atoms): 219 to 760 s each on 16 vCPUs (Intel Xeon).", "starts for a second search with the learned potential PET-MAD and D3(BJ), 2 runs (85 atoms): 93 to 177 s each on 8 vCPUs (AMD EPYC).", "searches for saddles and their ends with a learned potential, and not DFT, 2 runs (85 atoms): 23 to 144 s each on one shared H100.", "r²SCAN+rVV10 relaxation of a molecule in the DFT code, with the learned potential PET-MAD choosing the steps (1 atoms): 313 s on 8 vCPUs (AMD EPYC 9755).", "r²SCAN+rVV10 single point of a molecule in the DFT code, with a search for lower electronic states (1 atoms): 397 s on 8 vCPUs (AMD EPYC 9755).", "r²SCAN+rVV10 search for saddles and their ends in the DFT code, with the learned potential PET-MAD choosing the steps, 3 runs (85 atoms): 990 to 27,790 s each on 16 vCPUs (Intel Xeon).", "search for the lowest product with the learned potential PET-MAD and D3(BJ) (85 atoms): 154 s on 16 vCPUs (Intel Xeon).", "rev-vdW-DF2 single point of a molecule in the DFT code, with a search for lower electronic states (1 atoms): 193 s on 8 vCPUs (AMD EPYC 9755).", "RPBE single point of a molecule in the DFT code, with a search for lower electronic states (1 atoms): 119 s on 8 vCPUs (Intel Xeon).", "HSE06-D3(BJ) single point of a molecule in the DFT code, with a search for lower electronic states (1 atoms): 175 s on 8 vCPUs (Intel Xeon).", "rev-vdW-DF2 single point, with a search for lower electronic states, 3 runs (84 to 85 atoms): 92 to 231 s each on 16 vCPUs (Intel Xeon).", "RPBE single point, with a search for lower electronic states, 3 runs (84 to 85 atoms): 77 to 141 s each on 16 vCPUs (Intel Xeon).", "HSE06-D3(BJ) single point, with a search for lower electronic states, 3 runs (84 to 85 atoms): 16 to 20 s each on one H100.", "r²SCAN+rVV10 force constants by finite differences in the DFT code, 4 runs (84 to 85 atoms): 564 to 1,464 s each on 16 vCPUs (AMD EPYC, Intel Xeon).", "r²SCAN+rVV10 force constants by finite differences in the DFT code (1 atoms): 215 s on 8 vCPUs (AMD EPYC 9755).", "single points on a second search's paths with the learned potential PET-MAD and D3(BJ) (85 atoms): 34 s on 4 vCPUs (Intel Xeon).", "single points of a molecule or a capped cluster in HSE06-D3(BJ), ωB97M-V, r²SCAN+rVV10, in a triple-zeta basis, in the DFT code, 3 runs (1 to 24 atoms): 3 to 105 s each on 8 vCPUs (AMD EPYC, Intel Xeon).", "CCSD(T) of a molecule or a capped cluster in a triple-zeta basis, with MP2 in a quadruple-zeta one, in the DFT code (23 atoms): 307 s on 16 vCPUs (Intel Xeon).", "CCSD(T) of a molecule or a capped cluster in a triple-zeta basis, with MP2 in a quadruple-zeta one, in the DFT code (1 atoms): 4 s on 8 vCPUs (AMD EPYC).", "CCSD(T) of a molecule or a capped cluster in a triple-zeta basis, with MP2 in a quadruple-zeta one, in the DFT code (24 atoms): 426 s on 32 vCPUs (Intel Xeon).", "search for open lines to the bond with the learned potential PET-MAD and D3(BJ) (85 atoms): 940 s on 16 vCPUs (AMD EPYC).", "r²SCAN+rVV10 search for a direct attack in the DFT code, with the learned potential PET-MAD choosing the steps, 5 runs (85 atoms): 2,081 to 4,489 s each on 16 vCPUs (Intel Xeon).", "search for an intact product with the learned potential PET-MAD and D3(BJ) (85 atoms): 263 s on 16 vCPUs (AMD EPYC)."]}